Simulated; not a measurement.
{"property": "binding energies and charge levels of a defect pair", "host": "β-Ga₂O₃", "formula": "Ga2O3", "space_group": "C2/m", "defect": "In on a site of Ga next to S on a site of O", "symbol": "In_Ga–S_O", "method": "The defects' values and the gaps are calculated by DFT, and not measured. The main ones are the hybrid HSE06's, with PBE0's and r²SCAN's beside them where those were obtained. The program is the DFT code, a plane-wave PAW code, at 420 eV, with one mean-value k-point in each supercell. In every functional the cell is held at r²SCAN's lattice, and the host's sites and the distances between them are r²SCAN's. At each charge r²SCAN relaxed many starts in the small cell (sites, bonds made or broken, spins and random moves), and the best of those in the main cell. HSE06 then relaxed the best few at the charges that might be stable, with further starts where a carrier might settle on one atom. PBE0, whose gap is wider, relaxed HSE06's lowest states again. Charged cells have Kumagai and Oba's correction (Phys. Rev. B 89, 195205), by our own code, with the static permittivity. Band edges are the perfect crystal's in the same functional, a hybrid's from a coarse mesh plus r²SCAN's change to a fine one, and they aren't shifted to the measured gap. As a check of the size, r²SCAN's lowest structures were relaxed again in the large cell. There is no spin–orbit coupling, dispersion term or vibrational energy. Each run's spin is collinear and fixed. Open shells with no net spin were tried only on dangling bonds in a covalent crystal, or where some moments had turned over by themselves. Holes on separate anions were mostly tried only with parallel spins, so their net spin is undecided.", "known_error": "Against 60 measured levels of pairs, most of them in Si and none a deep one in an oxide, this method's HSE06 missed by 0.09 eV on average and by at most 0.42, so close levels or spins may be in the wrong order, and 14 of the 60 came out metastable or at or beyond a band's edge. Against 18 measured binding energies HSE06 missed by 0.21 eV on average and by at most 0.74, nearly always binding too strongly. Other functionals' values weren't checked against measurements. Levels in wide-gap oxides and nitrides are probably less sure, since they move with the share of exact exchange. The large cell moved about 95% of r²SCAN's levels and bindings by 0.09 eV or less, though it tends to move a layered host's further. Searching 61 defects again, with three times the random moves, found a lower state in HSE06 for 5 of them, by 0.2 to 0.5 eV, and at 7 of 183 stable charges.", "definitions": "The two parts are nearest neighbours of their kinds of site, and an interstitial lies beside its partner or on an atom beside it. A binding energy is the separate parts' energy less the pair's, so it's positive where they attract. At a fixed charge the parts share it in the cheapest way that their counted states allow, which may leave a hole (h⁺) or an electron (e⁻) to the crystal. At a given Fermi level each has its own stable charge, and electrons come and go at that level. A neutral defect is the lowest of its neutral state and its charged ones with their carriers given to the crystal, at the band's edge or self-trapped. Each charge has the lowest sites, shape and spin that were found for it, so a level may join states on unlike sites. Levels are thermodynamic. Stable charges, structures and unlabelled values are HSE06's. A level at or just beyond an edge is of a localised state, and may lie inside the real gap, above all where HSE06's is too narrow. Another functional's values are for the same charges, from its own valence band, and may lie outside its own gap. They're left out where no such state was obtained in it, or its lowest isn't counted. A state isn't counted if a carrier has over 30% of its weight spread on the far half of the atoms, so shallow, hydrogen-like levels are missing, and such a donor or acceptor shows as charged across the gap. Nor is one in which the host breaks down at an extreme charge, by joining its anions with more holes than the parts bring or by further atoms leaving their sites, though most that have a milder charge's shape do count, as do most pairs with v_O at +2. Such states weren't searched in full. A state's energy is its cell's less the perfect cell's, with its electrons exchanged at the valence band's top and no reservoir for its atoms. Its nearest atoms are in Å from its middle. An atom's moment is the spin in its share of the cell, which can be a neighbour's dangling bond's. A small v is a vacancy.", "notes_with_values_in_HSE06_unless_they_name_another_method": ["Some of these results are doubtful; see the notes after them."], "band_gap_eV": {"HSE06": 4.18, "PBE0": 4.9, "r2SCAN": 3.03}, "binding_energies": {"at_fixed_charge": [{"reaction": "In_Ga(0) + S_O(+4) → In_Ga–S_O(+4)", "binding_eV": {"HSE06": -0.17, "PBE0": -0.18, "r2SCAN": -0.16, "r2SCAN_in_the_large_cell": -0.06}}, {"reaction": "In_Ga(0) + S_O(+2) → In_Ga–S_O(+2)", "binding_eV": {"HSE06": -0.04, "PBE0": -0.04, "r2SCAN": -0.03, "r2SCAN_in_the_large_cell": 0.01}}, {"reaction": "In_Ga(0) + S_O(0) → In_Ga–S_O(0)", "binding_eV": {"HSE06": -0.1, "PBE0": -0.1, "r2SCAN": -0.12, "r2SCAN_in_the_large_cell": -0.1}}], "by_fermi_level_in_HSE06": [{"fermi_level": "the host's own trapped hole's", "reaction": "In_Ga(0) + S_O(+4) → In_Ga–S_O(+4)", "doubt": "Undecided, since in HSE06 it would move by -0.8 eV with the rearranged states that aren't counted.", "binding_eV": {"HSE06": -0.17}}, {"fermi_level": "mid-gap", "reaction": "In_Ga(0) + S_O(0) → In_Ga–S_O(0)", "binding_eV": {"HSE06": -0.1}}, {"fermi_level": "the conduction band's bottom", "reaction": "In_Ga(0) + S_O(0) → In_Ga–S_O(0)", "binding_eV": {"HSE06": -0.1}}], "between_neutral_defects_in_HSE06": {"binding_eV": {"HSE06": -0.1}, "with_their_carriers_in_the_crystal": []}, "further_apart_in_r2SCAN": {"charge": 0, "about": "Some pairings beyond nearest neighbours, on the nearest pair's kinds of site, each relaxed once at its spin, with no search. A negative energy means that it's bound more strongly.", "pairings": [{"sites_apart_Å": 3.53, "energy_above_the_nearest_pair_eV": {"r2SCAN": -0.2}}, {"sites_apart_Å": 3.65, "energy_above_the_nearest_pair_eV": {"r2SCAN": -0.26}}, {"sites_apart_Å": 4.4, "energy_above_the_nearest_pair_eV": {"r2SCAN": 0.0}}]}}, "stable_charges_in_HSE06": [4, 2, 0], "charge_transition_levels": [{"transition": "(+4/+2)", "above_valence_band_eV": {"HSE06": 1.11, "PBE0": 1.5, "r2SCAN": 0.18, "r2SCAN_in_the_large_cell": 0.23}, "below_conduction_band_in_HSE06_eV": 3.07}, {"transition": "(+2/0)", "above_valence_band_eV": {"HSE06": 1.58, "PBE0": 1.97, "r2SCAN": 0.68, "r2SCAN_in_the_large_cell": 0.69}, "below_conduction_band_in_HSE06_eV": 2.6}], "levels_of_metastable_charges_between": [{"transition": "(+4/+3)", "above_valence_band_eV": {"HSE06": 1.78, "r2SCAN": 0.64}, "below_conduction_band_in_HSE06_eV": 2.4}, {"transition": "(+3/+2)", "above_valence_band_eV": {"HSE06": 0.45, "r2SCAN": -0.27}, "below_conduction_band_in_HSE06_eV": 3.74}, {"transition": "(+2/+1)", "above_valence_band_eV": {"HSE06": 2.03, "r2SCAN": 0.93}, "below_conduction_band_in_HSE06_eV": 2.15}, {"transition": "(+1/0)", "above_valence_band_eV": {"HSE06": 1.13, "r2SCAN": 0.43}, "below_conduction_band_in_HSE06_eV": 3.05}], "parts_alone": {"In_Ga": {"stable_charges_in_HSE06": [0], "charge_transition_levels": []}, "S_O": {"stable_charges_in_HSE06": [4, 2, 0], "charge_transition_levels": [{"transition": "(+4/+2)", "above_valence_band_eV": {"HSE06": 1.18, "PBE0": 1.57, "r2SCAN": 0.25, "r2SCAN_in_the_large_cell": 0.26}, "below_conduction_band_in_HSE06_eV": 3.0}, {"transition": "(+2/0)", "above_valence_band_eV": {"HSE06": 1.55, "PBE0": 1.94, "r2SCAN": 0.64, "r2SCAN_in_the_large_cell": 0.64}, "below_conduction_band_in_HSE06_eV": 2.63}], "levels_of_metastable_charges_between": [{"transition": "(+4/+3)", "above_valence_band_eV": {"HSE06": 1.83, "r2SCAN": 0.7}, "below_conduction_band_in_HSE06_eV": 2.35}, {"transition": "(+3/+2)", "above_valence_band_eV": {"HSE06": 0.53, "r2SCAN": -0.2}, "below_conduction_band_in_HSE06_eV": 3.65}, {"transition": "(+2/+1)", "above_valence_band_eV": {"HSE06": 2.06, "PBE0": 2.45, "r2SCAN": 0.9, "r2SCAN_in_the_large_cell": 0.9}, "below_conduction_band_in_HSE06_eV": 2.13}, {"transition": "(+1/0)", "above_valence_band_eV": {"HSE06": 1.05, "PBE0": 1.43, "r2SCAN": 0.38, "r2SCAN_in_the_large_cell": 0.38}, "below_conduction_band_in_HSE06_eV": 3.14}]}}, "states": [{"method": "HSE06", "charge": 4, "stable_for_fermi_levels_eV": [0.0, 1.11], "net_spin_μB": 0, "structure": "One In lies on a 6-fold site of Ga, with 5 O at 2.03 to 2.17 Å. One S lies between the sites, with 2 O at 1.57 to 1.59 Å and 2 Ga at 2.42 to 2.53 Å. A 3-fold site of O is empty, 2.08 Å from the In and 1.25 Å from the S. Those two atoms are 3.29 Å apart. Of the host's other atoms, these have drawn apart: Ga–O from 1.94 to 2.88 Å and Ga–O from 1.94 to 2.75 Å.", "energy_eV": {"HSE06": -2157.079}, "of_which_Kumagai_Oba_correction_eV": 2.778, "nearest_atoms": ["In -0.46 1.40 1.01", "S 0.52 -1.19 -0.76", "O 2.05 -1.40 -1.07", "O 0.03 -2.69 -0.56", "O -2.43 1.28 0.50", "O 0.00 2.94 -0.29", "O 1.54 1.20 1.59", "O -0.57 2.96 2.41", "O -0.60 -0.25 2.42", "Ga -0.61 -1.81 1.42", "Ga -0.69 -0.24 -2.63"], "next_state_found": {"method": "HSE06", "higher_by_eV": {"HSE06": 0.14}, "net_spin_μB": 0, "structure": "One In lies 0.54 Å from a 6-fold site of Ga, with 5 O at 2.01 to 2.37 Å and 1 S at 2.60 Å. One S lies between the sites, with 2 O at 1.57 to 1.60 Å, 1 Ga at 2.41 Å and 1 In at 2.60 Å. A 3-fold site of O is empty, 2.33 Å from the In and 1.36 Å from the S. Those two atoms are 2.60 Å apart. Of the host's other atoms, these have drawn apart: O–Ga from 1.94 to 2.61 Å and Ga–O from 1.94 to 2.92 Å."}}, {"method": "HSE06", "charge": 3, "stable_for_fermi_levels_eV": null, "net_spin_μB": 1, "structure": "One In lies on a 6-fold site of Ga, with 5 O at 2.04 to 2.15 Å and 1 S at 2.85 Å. One S lies 0.86 Å from a 3-fold site of O, with 1 O at 1.57 Å, 2 Ga at 2.38 to 2.54 Å and 1 In at 2.85 Å. Those two atoms are 2.85 Å apart. Of the host's other atoms, these have drawn apart: Ga–O from 1.94 to 2.88 Å. Its largest moments, in μB, are 0.58 on S and 0.17 on O.", "energy_eV": {"HSE06": -2155.299}, "of_which_Kumagai_Oba_correction_eV": 1.704}, {"method": "HSE06", "charge": 2, "stable_for_fermi_levels_eV": [1.11, 1.58], "net_spin_μB": 0, "structure": "One In lies on a 6-fold site of Ga, with 5 O at 2.06 to 2.17 Å and 1 S at 2.65 Å. One S lies 0.72 Å from a 3-fold site of O, with 1 O at 1.65 Å, 2 Ga at 2.27 to 2.38 Å and 1 In at 2.65 Å. Those two atoms are 2.65 Å apart. Of the host's other atoms, these have drawn apart: Ga–O from 1.94 to 2.91 Å.", "energy_eV": {"HSE06": -2154.852}, "of_which_Kumagai_Oba_correction_eV": 0.856, "nearest_atoms": ["In -0.45 0.96 0.79", "S 0.45 -0.96 -0.79", "O 1.87 -1.66 -1.25", "O -2.44 0.85 0.27", "O -0.05 2.54 -0.50", "O -0.59 2.54 2.19", "O 1.57 0.90 1.48", "O -0.60 -0.74 2.14", "Ga -0.74 -0.67 -2.70", "Ga -0.51 -2.35 0.89"], "next_state_found": {"method": "HSE06", "higher_by_eV": {"HSE06": 0.14}, "net_spin_μB": 0, "structure": "One In lies on a 6-fold site of Ga, with 5 O at 2.04 to 2.20 Å and 1 S at 2.47 Å. One S lies 0.77 Å from a 3-fold site of O, with 1 O at 1.67 Å, 1 Ga at 2.25 Å and 1 In at 2.47 Å. Those two atoms are 2.47 Å apart. Of the host's other atoms, these have drawn apart: Ga–O from 1.94 to 2.89 Å."}}, {"method": "HSE06", "charge": 1, "stable_for_fermi_levels_eV": null, "net_spin_μB": 1, "structure": "One In lies on a 6-fold site of Ga, with 5 O at 2.06 to 2.18 Å and 1 S at 2.53 Å. One S lies 0.63 Å from a 3-fold site of O, with 3 Ga at 2.23 to 2.88 Å, 3 O at 2.39 to 2.84 Å and 1 In at 2.53 Å. Those two atoms are 2.53 Å apart. Its largest moments, in μB, are 0.47 on S and 0.36 on O.", "energy_eV": {"HSE06": -2152.818}, "of_which_Kumagai_Oba_correction_eV": 0.277}, {"method": "HSE06", "charge": 0, "stable_for_fermi_levels_eV": [1.58, 4.18], "net_spin_μB": 0, "structure": "One In lies on a 6-fold site of Ga, with 5 O at 2.06 to 2.22 Å and 1 S at 2.39 Å. One S lies 0.52 Å from a 3-fold site of O, with 2 Ga at 2.18 to 2.28 Å, 1 In at 2.39 Å and 2 O at 2.76 to 2.80 Å. Those two atoms are 2.39 Å apart.", "energy_eV": {"HSE06": -2151.684}, "of_which_Kumagai_Oba_correction_eV": 0, "nearest_atoms": ["In -0.45 0.86 0.70", "S 0.45 -0.86 -0.70", "O -2.46 0.80 0.23", "O 0.00 2.48 -0.59", "O -0.54 2.44 2.11", "Ga -0.59 -0.73 -2.61", "O 1.62 0.83 1.43", "O -0.53 -0.84 2.13", "Ga -0.42 -2.39 0.75"]}], "search": {"charges_tried": [-2, -1, 0, 1, 2, 3, 4, 5, 6], "r2SCAN_relaxations_in_the_small_cell": 427, "r2SCAN_relaxations_in_the_main_cell": 51, "HSE06_relaxations": 28}, "host_crystal": {"lattice": "relaxed in r²SCAN", "primitive_cell_Å": ["0.0000 3.0389 0.0000", "-1.3883 0.0000 5.6397", "6.1273 -1.5195 0.0024"], "atoms_Å": ["Ga 0.7000 0.0000 1.6630", "Ga 4.0390 1.5195 3.9792", "Ga 3.9246 0.0000 1.0480", "Ga 0.8144 1.5195 4.5941", "O 1.1667 0.0000 3.4363", "O 3.5723 1.5195 2.2059", "O 2.0360 0.0000 0.3591", "O 2.7030 1.5195 5.2830", "O 5.0319 0.0000 4.2674", "O -0.2929 1.5195 1.3748"], "static_permittivity_in_r2SCAN_xx_yy_zz": [10.2, 10.4, 12.2], "supercells": {"small": {"atoms": 80, "nearest_image_Å": 9.5}, "main": {"atoms": 170, "nearest_image_Å": 12.6, "matrix": [[-2, -2, -1], [-4, 1, 0], [1, -1, -2]], "k_point": [0.23, -0.188, -0.083]}, "large": {"atoms": 340, "nearest_image_Å": 16.3}}}, "notes_on_the_results": {"notes_with_values_in_HSE06_unless_they_name_another_method": ["In_Ga–S_O(+4) has a charge correction of 2.8 eV, so its energy is less sure.", "In_Ga–S_O(+5) has a state in which atoms of the host have joined or left their sites, which isn't counted, whether the host or a guest holds the further holes. It would lie under the less positive charges for a Fermi level below 0.31 eV.", "In_Ga–S_O(+6) has a state in which atoms of the host have joined or left their sites, which isn't counted, whether the host or a guest holds the further holes. It would lie under the less positive charges for a Fermi level below 1.01 eV.", "S_O(+4) has a charge correction of 2.5 eV, so its energy is less sure.", "S_O(+4) has a state in which atoms of the host have joined or left their sites, which isn't counted, whether the host or a guest holds the further holes. It would lie under the less positive charges for a Fermi level below 1.31 eV. The state that is given lies 0.26 eV above it.", "S_O(+5) has a state in which atoms of the host have joined or left their sites, which isn't counted, whether the host or a guest holds the further holes. It would lie under the less positive charges for a Fermi level below 1.03 eV.", "S_O(+6) has a state in which atoms of the host have joined or left their sites, which isn't counted, whether the host or a guest holds the further holes. It would lie under the less positive charges for a Fermi level below 1.29 eV.", "In HSE06 the host traps a hole by itself, 0.24 eV from the band's edge, so a further one that a defect holds no more than 0.05 eV deeper isn't counted."]}, "run_times": ["search of many r²SCAN relaxations, four at a time, in the small cell, 11 runs (80 atoms): 578 to 1,393 s each on 16 vCPUs (AMD EPYC).", "r²SCAN relaxation, in the main cell, 55 runs: 52 to 426 s each on 8 vCPUs (AMD EPYC, Intel Xeon).", "HSE06 band edges, in the primitive cell (10 atoms): 16 s on 32 vCPUs (AMD EPYC).", "r²SCAN band edges, in the primitive cell, 2 runs (10 atoms): 4 to 44 s each on 32 vCPUs (AMD EPYC).", "HSE06 relaxation, in the main cell, 29 runs: 7 to 22 s each on one H100.", "r²SCAN relaxation, in the large cell: 58 s on 32 vCPUs (AMD EPYC).", "r²SCAN relaxation, in the large cell, 4 runs: 7 to 12 s each on one H100.", "PBE0 relaxation, in the main cell, 5 runs: 6 to 9 s each on one H100.", "PBE0 band edges, in the primitive cell (10 atoms): 13 s on 32 vCPUs (AMD EPYC)."]}